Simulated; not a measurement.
{"material": "VIr₃ on H-terminated diamond(110)", "family": "contacts to diamond", "design": {"semiconductor": "diamond", "face": "(110)", "contact": "VIr3", "termination": "H"}, "name": "VIr₃ on H-terminated diamond(110)", "semiconductor": "diamond", "semiconductor_face": "(110)", "contact": "VIr3", "contact_structure": "relaxed from COD 1538096", "contact_space_group": "Pm-3m", "spin": "none, so any magnetic order is left out", "terminating_element": "H", "segregated_element": null, "method": "Periodic cells of alternating semiconductor and contact, each with two interfaces and its own orientation of the contact, which takes the strain. The learned potential PET-MAD chose each cell's endings and arrangement. Our DFT code then relaxed all but the semiconductor's middle in r²SCAN (PAW, 480 eV). A barrier joins r²SCAN's Fermi level to the bulk's HSE06 band edges through the electrostatic potential in that middle, with spin–orbit coupling in the valence edge. It and the interface energy are means of the cell's two interfaces. The interface energy is against the bulk semiconductor and the strained contact, whose strain energy is the learned potential's, at the chemical potentials given, which are in the middle of any range that is left free, and against the pure element for any added atoms. That with no reservoir has each cell at the potentials that favour it least, of those that the two crystals allow. A relaxation has settled once its forces are under 0.12 eV/Å and the next step promises under 0.03 eV, or once they are under 0.35 eV/Å and two steps have gained under 0.03 eV.", "check_against_measurements": {"summary": "This method failed its comparison with measurements on such contacts. Against published hole barriers of 38 contacts on bare or terminated diamond, it was 0.62 eV off (root mean square), and 0.31 eV too high on average. The difference between two contacts or terminations was 0.66 eV off, which ties with the 0.67 eV of predicting none. Compounds and interface energies are unchecked. That comparison came before terminated faces were made to keep their order, and a rerun of most of those cases was no better. The calculated gap is 5.30 eV, against a measured 5.47 (as quoted by Baumann and Nemanich, Journal of Applied Physics 83, 2072, 1998). So these values are this method's, and aren't known to be a real contact's.", "properties": {}}, "notes": ["every interface is clean and at 0 K; the search lets the outer 3 to 4 Å of each crystal mix, which for a reactive metal can take up most or all of the contact, as that may be only 11 Å thick", "the search is short and can miss the lowest arrangement, and the barriers have no image lowering or band bending", "the k-mesh is shifted to leave out the zone's centre, so states at a band's very edge aren't sampled; a negative barrier means that the Fermi level lies in the band, and its size is rough", "VASP supplied the band edges' small steps from the k-mesh to the true extrema, and the spin–orbit shift", "each face has one terminating atom for each of its outer atoms, and the search favoured arrangements that keep that layer on it under the contact"], "caution": "Some of these results are doubtful; see the notes after them.", "electron_barrier_eV": 4.84, "hole_barrier_eV": 0.46, "hse06_band_gap_eV": 5.3, "interface_energy_J_per_m2": 1.75, "interface_energy_with_no_reservoir_J_per_m2": 2.17, "values_are": "means over the cells", "cells_without_a_result": 0, "barrier_standard_error_eV": 0.1, "barrier_standard_error_is": "from the 0.14 eV by which such a contact's cells usually scatter", "chemical_potentials_against_the_elements_eV": {"C": 0.0, "V": -1.07, "Ir": -0.36}, "cells": [{"contact_face": "(100)", "contact_strains_percent": [-0.9, -6.5], "area_angstrom2": 53.8, "formula": "C180H24Ir44V12", "electron_barrier_eV": 4.85, "hole_barrier_eV": 0.45, "interface_energy_J_per_m2": 1.85, "rough_electron_barriers_at_the_semiconductors_upper_and_lower_faces_from_the_field_in_its_middle_eV": [4.92, 4.78], "k_mesh": [4, 4, 1], "largest_force_eV_per_angstrom": 0.344, "relaxation_settled": true, "thickest_mixed_layer_angstrom": 0.0, "contact_atoms": 56, "contact_atoms_over_3.6_angstrom_from_the_semiconductors": 56, "structure_from_the_learned_potential": {"lattice_angstrom": [[0.0, 7.121, 0.0], [-7.553, 0.0, 0.0], [1.511, 2.144, 36.813]], "species": ["V", "V", "V", "V", "Ir", "Ir", "Ir", "Ir", "Ir", "Ir", "Ir", "Ir", "Ir", "Ir", "Ir", "Ir", "H", "H", "H", "H", "H", "H", "H", "H", "H", "H", "H", "H", "C", "C", "C", "C", "C", "C", "C", "C", "C", "C", "C", "C", "C", "C", "C", "C", "C", "C", "C", "C", "C", "C", "C", "C", "C", "C", "C", "C", "C", "C", "C", "C", "C", "C", "C", "C", "C", "C", "C", "C", "C", "C", "C", "C", "C", "C", "C", "C", "C", "C", "C", "C", "C", "C", "C", "C", "C", "C", "C", "C", "C", "C", "C", "C", "C", "C", "C", "C", "C", "C", "C", "C", "C", "C", "C", "C", "C", "C", "C", "C", "C", "C", "C", "C", "C", "C", "C", "C", "C", "C", "C", "C", "C", "C", "C", "C", "C", "C", "C", "C", "C", "C", "C", "C", "C", "C", "C", "C", "C", "C", "C", "C", "C", "C", "C", "C", "C", "C", "C", "C", "C", "C", "C", "C", "C", "C", "C", "C", "C", "C", "C", "C", "C", "C", "C", "C", "C", "C", "C", "C", "C", "C", "C", "C", "C", "C", "C", "C", "C", "C", "C", "C", "C", "C", "C", "C", "C", "C", "C", "C", "C", "C", "C", "C", "C", "C", "C", "C", "C", "C", "C", "C", "C", "C", "C", "C", "C", "C", "C", "C", "H", "H", "H", "H", "H", "H", "H", "H", "H", "H", "H", "H", "Ir", "Ir", "Ir", "Ir", "Ir", "Ir", "Ir", "Ir", "Ir", "Ir", "Ir", "Ir", "V", "V", "V", "V", "Ir", "Ir", "Ir", "Ir", "Ir", "Ir", "Ir", "Ir", "Ir", "Ir", "Ir", "Ir", "V", "V", "V", "V", "Ir", "Ir", "Ir", "Ir", "Ir", "Ir", "Ir", "Ir"], "cartesian_positions_angstrom": [[-6.563, 1.187, -15.317], [-2.787, 4.748, -15.313], [-6.568, 4.745, -15.16], [-2.79, 1.184, -15.153], [-4.68, 2.97, -15.091], [-4.681, 6.53, -15.09], [-0.906, 2.964, -15.089], [-0.905, 6.535, -15.089], [-6.568, 2.502, -13.238], [-2.792, 6.062, -13.232], [-6.57, 6.998, -13.232], [-2.794, 3.437, -13.229], [-0.414, 4.749, -13.134], [-5.18, 4.749, -13.13], [-4.185, 1.188, -13.125], [-1.402, 1.189, -13.116], [-1.254, 1.208, -10.341], [-3.766, 1.209, -10.333], [-6.295, 1.213, -10.336], [0.009, 6.812, -10.329], [-5.033, 6.806, -10.321], [-1.268, 4.761, -10.333], [-5.034, 3.242, -10.329], [-2.508, 3.242, -10.337], [-2.515, 6.805, -10.326], [-7.537, 3.247, -10.336], [-3.776, 4.758, -10.324], [-6.3, 4.77, -10.328], [-6.297, 1.797, -9.413], [-1.256, 1.8, -9.416], [-3.776, 1.802, -9.412], [-7.555, 6.212, -9.414], [-5.034, 6.208, -9.406], [-1.26, 5.356, -9.415], [-6.296, 5.36, -9.408], [-2.516, 6.21, -9.409], [-2.514, 2.654, -9.414], [-5.04, 2.651, -9.411], [-7.55, 2.655, -9.417], [-3.774, 5.357, -9.411], [0.004, 0.005, -8.188], [-6.297, 4.448, -8.183], [-1.256, 0.886, -8.187], [-3.775, 0.89, -8.183], [-5.039, 3.564, -8.185], [-2.518, 3.568, -8.185], [-2.517, 0.007, -8.187], [-6.289, 0.888, -8.184], [-5.031, 0.004, -8.183], [-1.259, 4.448, -8.186], [-3.78, 4.447, -8.183], [-7.554, 3.564, -8.187], [-7.555, 6.235, -6.926], [-2.517, 2.672, -6.928], [-2.518, 6.235, -6.928], [-1.257, 1.78, -6.928], [-7.553, 2.674, -6.927], [-5.033, 2.67, -6.926], [-3.774, 5.339, -6.924], [-6.296, 5.342, -6.925], [-5.033, 6.23, -6.924], [-1.26, 5.34, -6.925], [-3.774, 1.779, -6.924], [-6.295, 1.779, -6.925], [-7.55, 3.56, -5.666], [-2.514, 3.559, -5.666], [-2.519, 7.12, -5.664], [-5.033, 3.56, -5.667], [-1.261, 0.891, -5.668], [-1.256, 4.452, -5.664], [-3.773, 4.452, -5.662], [-6.295, 0.888, -5.666], [-6.291, 4.453, -5.664], [-7.556, -0.001, -5.665], [-3.778, 0.889, -5.666], [-5.037, 7.118, -5.663], [-7.553, 2.67, -4.406], [-5.036, 2.67, -4.407], [-2.518, 2.669, -4.406], [-1.258, 5.343, -4.404], [-3.774, 5.345, -4.403], [-2.515, 6.231, -4.405], [-1.259, 1.782, -4.407], [-3.777, 1.782, -4.406], [-7.554, 6.233, -4.405], [-6.294, 1.781, -4.408], [-6.296, 5.345, -4.406], [-5.035, 6.229, -4.404], [0.0, 0.0, -3.147], [-1.259, 4.451, -3.147], [0.0, 3.561, -3.147], [-1.259, 0.89, -3.147], [-5.036, 0.0, -3.147], [-6.294, 4.451, -3.147], [-5.036, 3.561, -3.147], [-6.294, 0.89, -3.147], [-2.518, 0.0, -3.147], [-3.777, 4.451, -3.147], [-2.518, 3.561, -3.147], [-3.777, 0.89, -3.147], [-6.294, 1.78, -1.888], [0.0, 6.231, -1.888], [-6.294, 5.341, -1.888], [0.0, 2.67, -1.888], [-3.777, 1.78, -1.888], [-5.036, 6.231, -1.888], [-3.777, 5.341, -1.888], [-5.036, 2.67, -1.888], [-1.259, 1.78, -1.888], [-2.518, 6.231, -1.888], [-1.259, 5.341, -1.888], [-2.518, 2.67, -1.888], [-5.036, 3.561, -0.629], [-6.294, 0.89, -0.629], [-5.036, 0.0, -0.629], [-6.294, 4.451, -0.629], [-2.518, 3.561, -0.629], [-3.777, 0.89, -0.629], [-2.518, 0.0, -0.629], [-3.777, 4.451, -0.629], [0.0, 3.561, -0.629], [-1.259, 0.89, -0.629], [0.0, 0.0, -0.629], [-1.259, 4.451, -0.629], [-3.777, 5.341, 0.629], [-5.036, 2.67, 0.629], [-3.777, 1.78, 0.629], [-5.036, 6.231, 0.629], [-1.259, 5.341, 0.629], [-2.518, 2.67, 0.629], [-1.259, 1.78, 0.629], [-2.518, 6.231, 0.629], [-6.294, 5.341, 0.629], [-7.553, 2.67, 0.629], [-6.294, 1.78, 0.629], [-7.553, 6.231, 0.629], [-2.518, 0.0, 1.888], [-3.777, 4.451, 1.888], [-2.518, 3.561, 1.888], [-3.777, 0.89, 1.888], [0.0, 0.0, 1.888], [-1.259, 4.451, 1.888], [0.0, 3.561, 1.888], [-1.259, 0.89, 1.888], [-5.036, 0.0, 1.888], [-6.294, 4.451, 1.888], [-5.036, 3.561, 1.888], [-6.294, 0.89, 1.888], [-1.259, 1.78, 3.147], [-2.518, 6.231, 3.147], [-1.259, 5.341, 3.147], [-2.518, 2.67, 3.147], [-6.294, 1.78, 3.147], [-7.553, 6.231, 3.147], [-6.294, 5.341, 3.147], [-7.553, 2.67, 3.147], [-3.777, 1.78, 3.147], [-5.036, 6.231, 3.147], [-3.777, 5.341, 3.147], [-5.036, 2.67, 3.147], [-3.78, 4.447, 4.406], [-7.557, 3.563, 4.404], [-1.262, 4.449, 4.404], [-2.52, 3.562, 4.406], [-5.038, 3.56, 4.403], [-6.297, 4.447, 4.405], [-6.293, 0.889, 4.408], [-5.032, 0.002, 4.406], [-3.774, 0.891, 4.408], [-7.552, -0.0, 4.406], [-2.517, 0.0, 4.407], [-1.258, 0.889, 4.407], [-6.295, 1.781, 5.668], [-5.036, 2.674, 5.664], [-1.26, 5.338, 5.663], [-7.554, 2.675, 5.664], [-6.294, 5.338, 5.666], [-7.555, 6.23, 5.664], [-3.778, 1.782, 5.666], [-3.776, 5.337, 5.665], [-1.258, 1.78, 5.668], [-2.518, 2.673, 5.667], [-5.033, 6.231, 5.667], [-2.519, 6.229, 5.665], [-6.294, 0.887, 6.928], [-7.553, 0.002, 6.924], [-1.256, 4.449, 6.924], [-6.291, 4.447, 6.929], [-5.034, 3.561, 6.926], [-3.776, 0.89, 6.925], [0.003, 3.564, 6.929], [-5.034, 0.004, 6.926], [-1.258, 0.885, 6.928], [-2.518, 0.004, 6.923], [-2.515, 3.567, 6.93], [-3.777, 4.448, 6.928], [0.0, 6.216, 8.153], [-5.035, 2.649, 8.155], [-1.257, 5.358, 8.153], [-5.036, 6.214, 8.155], [-6.295, 5.362, 8.154], [-7.551, 2.652, 8.162], [-2.514, 6.215, 8.151], [-3.775, 1.8, 8.154], [-6.294, 1.798, 8.158], [-3.775, 5.363, 8.155], [-2.515, 2.65, 8.157], [-1.257, 1.797, 8.16], [0.002, 6.814, 9.069], [-6.29, 4.771, 9.073], [-5.027, 3.24, 9.074], [-5.029, 6.81, 9.072], [-1.259, 4.765, 9.072], [-2.512, 6.806, 9.071], [-3.778, 1.21, 9.074], [-6.289, 1.208, 9.078], [-3.779, 4.771, 9.074], [-1.255, 1.205, 9.082], [0.01, 3.244, 9.088], [-2.507, 3.242, 9.081], [-7.44, 3.337, 11.81], [-2.67, 3.337, 11.816], [-3.663, 6.899, 11.822], [-6.448, 6.899, 11.829], [-1.278, 5.586, 11.923], [-1.278, 1.092, 11.924], [-5.054, 2.027, 11.93], [-5.055, 4.654, 11.929], [-6.946, 5.107, 13.786], [-3.167, 5.11, 13.786], [-3.166, 1.552, 13.787], [-6.946, 1.555, 13.787], [-1.276, 3.327, 13.844], [-5.053, 6.887, 13.852], [-1.277, 6.89, 14.003], [-5.054, 3.33, 14.008], [-5.056, 5.163, 15.805], [-1.278, 5.058, 15.803], [-5.055, 1.498, 15.804], [-1.279, 1.602, 15.804], [-6.902, 3.331, 15.777], [-3.209, 3.332, 15.774], [-6.986, 6.892, 15.77], [-3.124, 6.891, 15.773], [-6.946, 5.114, 17.755], [-3.17, 5.111, 17.755], [-6.946, 1.548, 17.755], [-3.169, 1.552, 17.754], [-5.054, 3.328, 17.752], [-1.272, 3.33, 17.753], [-5.049, 6.89, 17.753], [-1.278, 6.889, 17.752], [-5.056, 5.161, 19.704], [-1.279, 5.061, 19.704], [-5.055, 1.501, 19.704], [-1.279, 1.601, 19.705], [-6.904, 3.332, 19.733], [-3.207, 3.332, 19.735], [-6.984, 6.893, 19.739], [-3.127, 6.892, 19.736]]}, "structure_relaxed_in_r2scan": {"lattice_angstrom": [[0.0, 7.121, 0.0], [-7.553, 0.0, 0.0], [1.507, 2.154, 36.832]], "species": ["V", "V", "V", "V", "Ir", "Ir", "Ir", "Ir", "Ir", "Ir", "Ir", "Ir", "Ir", "Ir", "Ir", "Ir", "H", "H", "H", "H", "H", "H", "H", "H", "H", "H", "H", "H", "C", "C", "C", "C", "C", "C", "C", "C", "C", "C", "C", "C", "C", "C", "C", "C", "C", "C", "C", "C", "C", "C", "C", "C", "C", "C", "C", "C", "C", "C", "C", "C", "C", "C", "C", "C", "C", "C", "C", "C", "C", "C", "C", "C", "C", "C", "C", "C", "C", "C", "C", "C", "C", "C", "C", "C", "C", "C", "C", "C", "C", "C", "C", "C", "C", "C", "C", "C", "C", "C", "C", "C", "C", "C", "C", "C", "C", "C", "C", "C", "C", "C", "C", "C", "C", "C", "C", "C", "C", "C", "C", "C", "C", "C", "C", "C", "C", "C", "C", "C", "C", "C", "C", "C", "C", "C", "C", "C", "C", "C", "C", "C", "C", "C", "C", "C", "C", "C", "C", "C", "C", "C", "C", "C", "C", "C", "C", "C", "C", "C", "C", "C", "C", "C", "C", "C", "C", "C", "C", "C", "C", "C", "C", "C", "C", "C", "C", "C", "C", "C", "C", "C", "C", "C", "C", "C", "C", "C", "C", "C", "C", "C", "C", "C", "C", "C", "C", "C", "C", "C", "C", "C", "C", "C", "C", "C", "C", "C", "C", "C", "H", "H", "H", "H", "H", "H", "H", "H", "H", "H", "H", "H", "Ir", "Ir", "Ir", "Ir", "Ir", "Ir", "Ir", "Ir", "Ir", "Ir", "Ir", "Ir", "V", "V", "V", "V", "Ir", "Ir", "Ir", "Ir", "Ir", "Ir", "Ir", "Ir", "Ir", "Ir", "Ir", "Ir", "V", "V", "V", "V", "Ir", "Ir", "Ir", "Ir", "Ir", "Ir", "Ir", "Ir"], "cartesian_positions_angstrom": [[-6.562, 1.18, -15.295], [-2.786, 4.74, -15.293], [-6.562, 4.739, -15.174], [-2.785, 1.178, -15.173], [-4.672, 2.96, -15.076], [-4.676, 6.522, -15.076], [-0.9, 2.96, -15.076], [-0.898, 6.522, -15.076], [-6.563, 2.507, -13.202], [-2.786, 6.068, -13.2], [-6.563, 6.97, -13.198], [-2.786, 3.41, -13.195], [-0.42, 4.739, -13.13], [-5.153, 4.738, -13.129], [-4.194, 1.178, -13.126], [-1.377, 1.179, -13.125], [-1.26, 1.214, -10.345], [-3.773, 1.213, -10.347], [-6.291, 1.227, -10.338], [-0.004, 6.808, -10.337], [-5.041, 6.798, -10.333], [-1.256, 4.772, -10.343], [-5.039, 3.224, -10.332], [-2.521, 3.23, -10.344], [-2.512, 6.793, -10.34], [-7.562, 3.242, -10.338], [-3.77, 4.777, -10.333], [-6.293, 4.779, -10.334], [-6.293, 1.802, -9.408], [-1.254, 1.799, -9.416], [-3.77, 1.798, -9.419], [-7.555, 6.217, -9.415], [-5.036, 6.212, -9.41], [-1.257, 5.359, -9.419], [-6.296, 5.363, -9.41], [-2.514, 6.208, -9.416], [-2.512, 2.652, -9.414], [-5.032, 2.645, -9.406], [-7.55, 2.651, -9.419], [-3.775, 5.364, -9.411], [0.003, 0.002, -8.182], [-6.293, 4.449, -8.185], [-1.257, 0.886, -8.186], [-3.774, 0.887, -8.187], [-5.032, 3.562, -8.178], [-2.52, 3.566, -8.183], [-2.514, -0.0, -8.188], [-6.291, 0.889, -8.183], [-5.033, 0.0, -8.18], [-1.257, 4.448, -8.19], [-3.778, 4.454, -8.183], [-7.551, 3.562, -8.189], [-7.554, 6.231, -6.92], [-2.516, 2.669, -6.926], [-2.519, 6.227, -6.927], [-1.256, 1.779, -6.926], [-7.554, 2.677, -6.924], [-5.03, 2.672, -6.92], [-3.78, 5.339, -6.922], [-6.295, 5.339, -6.923], [-5.036, 6.231, -6.92], [-1.257, 5.339, -6.928], [-3.774, 1.776, -6.925], [-6.294, 1.783, -6.923], [-7.55, 3.565, -5.666], [-2.517, 3.561, -5.666], [-2.518, 7.123, -5.668], [-5.034, 3.559, -5.662], [-1.255, 0.89, -5.667], [-1.258, 4.453, -5.666], [-3.777, 4.45, -5.663], [-6.296, 0.895, -5.662], [-6.29, 4.449, -5.666], [-7.55, -0.001, -5.662], [-3.78, 0.889, -5.665], [-5.04, 7.122, -5.664], [-7.555, 2.672, -4.408], [-5.035, 2.669, -4.405], [-2.518, 2.67, -4.407], [-1.26, 5.345, -4.406], [-3.776, 5.343, -4.404], [-2.52, 6.233, -4.407], [-1.26, 1.781, -4.406], [-3.776, 1.781, -4.405], [-7.548, 6.228, -4.404], [-6.296, 1.784, -4.403], [-6.288, 5.341, -4.41], [-5.033, 6.233, -4.406], [0.0, 0.0, -3.147], [-1.259, 4.451, -3.147], [0.0, 3.561, -3.147], [-1.259, 0.89, -3.147], [-5.036, 0.0, -3.147], [-6.294, 4.451, -3.147], [-5.036, 3.561, -3.147], [-6.294, 0.89, -3.147], [-2.518, 0.0, -3.147], [-3.777, 4.451, -3.147], [-2.518, 3.561, -3.147], [-3.777, 0.89, -3.147], [-6.294, 1.78, -1.888], [0.0, 6.231, -1.888], [-6.294, 5.341, -1.888], [0.0, 2.67, -1.888], [-3.777, 1.78, -1.888], [-5.036, 6.231, -1.888], [-3.777, 5.341, -1.888], [-5.036, 2.67, -1.888], [-1.259, 1.78, -1.888], [-2.518, 6.231, -1.888], [-1.259, 5.341, -1.888], [-2.518, 2.67, -1.888], [-5.036, 3.561, -0.629], [-6.294, 0.89, -0.629], [-5.036, 0.0, -0.629], [-6.294, 4.451, -0.629], [-2.518, 3.561, -0.629], [-3.777, 0.89, -0.629], [-2.518, 0.0, -0.629], [-3.777, 4.451, -0.629], [0.0, 3.561, -0.629], [-1.259, 0.89, -0.629], [0.0, 0.0, -0.629], [-1.259, 4.451, -0.629], [-3.777, 5.341, 0.629], [-5.036, 2.67, 0.629], [-3.777, 1.78, 0.629], [-5.036, 6.231, 0.629], [-1.259, 5.341, 0.629], [-2.518, 2.67, 0.629], [-1.259, 1.78, 0.629], [-2.518, 6.231, 0.629], [-6.294, 5.341, 0.629], [-7.553, 2.67, 0.629], [-6.294, 1.78, 0.629], [-7.553, 6.231, 0.629], [-2.518, 0.0, 1.888], [-3.777, 4.451, 1.888], [-2.518, 3.561, 1.888], [-3.777, 0.89, 1.888], [0.0, 0.0, 1.888], [-1.259, 4.451, 1.888], [0.0, 3.561, 1.888], [-1.259, 0.89, 1.888], [-5.036, 0.0, 1.888], [-6.294, 4.451, 1.888], [-5.036, 3.561, 1.888], [-6.294, 0.89, 1.888], [-1.259, 1.78, 3.147], [-2.518, 6.231, 3.147], [-1.259, 5.341, 3.147], [-2.518, 2.67, 3.147], [-6.294, 1.78, 3.147], [-7.553, 6.231, 3.147], [-6.294, 5.341, 3.147], [-7.553, 2.67, 3.147], [-3.777, 1.78, 3.147], [-5.036, 6.231, 3.147], [-3.777, 5.341, 3.147], [-5.036, 2.67, 3.147], [-3.775, 4.45, 4.407], [-7.547, 3.562, 4.407], [-1.257, 4.447, 4.407], [-2.518, 3.558, 4.408], [-5.032, 3.558, 4.407], [-6.289, 4.452, 4.408], [-6.292, 0.891, 4.407], [-5.036, -0.003, 4.407], [-3.781, 0.892, 4.41], [-7.549, -0.002, 4.409], [-2.521, 0.001, 4.408], [-1.257, 0.887, 4.408], [-6.295, 1.778, 5.667], [-5.04, 2.674, 5.671], [-1.26, 5.339, 5.668], [-7.551, 2.673, 5.666], [-6.292, 5.339, 5.669], [-7.552, 6.227, 5.668], [-3.78, 1.782, 5.669], [-3.78, 5.335, 5.668], [-1.257, 1.782, 5.667], [-2.519, 2.669, 5.67], [-5.034, 6.231, 5.667], [-2.522, 6.229, 5.668], [-6.297, 0.89, 6.929], [-7.557, 0.005, 6.926], [-1.261, 4.448, 6.932], [-6.296, 4.444, 6.927], [-5.035, 3.564, 6.933], [-3.782, 0.888, 6.929], [-0.004, 3.56, 6.932], [-5.04, 0.003, 6.926], [-1.265, 0.889, 6.928], [-2.523, 0.002, 6.929], [-2.519, 3.564, 6.93], [-3.777, 4.45, 6.933], [-0.001, 6.212, 8.152], [-5.043, 2.651, 8.161], [-1.262, 5.366, 8.156], [-5.041, 6.215, 8.153], [-6.296, 5.361, 8.152], [-7.553, 2.65, 8.166], [-2.523, 6.213, 8.158], [-3.783, 1.802, 8.155], [-6.297, 1.795, 8.162], [-3.782, 5.363, 8.158], [-2.519, 2.641, 8.153], [-1.257, 1.798, 8.162], [-0.006, 6.806, 9.071], [-6.294, 4.774, 9.076], [-5.049, 3.241, 9.081], [-5.05, 6.802, 9.076], [-1.261, 4.773, 9.076], [-2.524, 6.803, 9.08], [-3.784, 1.21, 9.074], [-6.294, 1.212, 9.088], [-3.776, 4.772, 9.078], [-1.26, 1.213, 9.09], [-0.004, 3.241, 9.092], [-2.528, 3.226, 9.082], [-7.423, 3.337, 11.824], [-2.687, 3.337, 11.824], [-3.644, 6.898, 11.828], [-6.466, 6.898, 11.829], [-1.279, 5.568, 11.898], [-1.279, 1.105, 11.894], [-5.055, 2.008, 11.902], [-5.055, 4.667, 11.898], [-6.943, 5.113, 13.775], [-3.169, 5.113, 13.775], [-3.164, 1.554, 13.775], [-6.947, 1.554, 13.775], [-1.278, 3.336, 13.871], [-5.054, 6.897, 13.872], [-1.278, 6.895, 13.991], [-5.054, 3.334, 13.994], [-5.055, 5.146, 15.824], [-1.278, 5.083, 15.823], [-5.055, 1.523, 15.824], [-1.278, 1.585, 15.823], [-6.926, 3.334, 15.771], [-3.184, 3.334, 15.77], [-6.961, 6.895, 15.769], [-3.149, 6.895, 15.77], [-6.943, 5.115, 17.765], [-3.167, 5.114, 17.765], [-6.943, 1.553, 17.766], [-3.167, 1.554, 17.765], [-5.055, 3.334, 17.765], [-1.278, 3.334, 17.765], [-5.054, 6.894, 17.765], [-1.278, 6.894, 17.765], [-5.055, 5.146, 19.707], [-1.278, 5.083, 19.707], [-5.055, 1.522, 19.706], [-1.278, 1.585, 19.708], [-6.926, 3.334, 19.76], [-3.184, 3.334, 19.76], [-6.96, 6.894, 19.761], [-3.149, 6.895, 19.761]]}}, {"contact_face": "(100)", "contact_strains_percent": [-0.9, -6.5], "area_angstrom2": 53.8, "formula": "C192H24Ir44V12", "electron_barrier_eV": 4.83, "hole_barrier_eV": 0.47, "interface_energy_J_per_m2": 1.65, "k_mesh": [6, 4, 1], "largest_force_eV_per_angstrom": 0.241, "relaxation_settled": true, "thickest_mixed_layer_angstrom": 0.0, "contact_atoms": 56, "contact_atoms_over_3.6_angstrom_from_the_semiconductors": 56, "structure_from_the_learned_potential": {"lattice_angstrom": [[5.035, 0.0, 0.0], [0.0, 10.682, 0.0], [1.242, -0.909, 38.073]], "species": ["Ir", "Ir", "Ir", "Ir", "V", "V", "V", "V", "Ir", "Ir", "Ir", "Ir", "Ir", "Ir", "Ir", "Ir", "H", "H", "H", "H", "H", "H", "H", "H", "H", "H", "H", "H", "C", "C", "C", "C", "C", "C", "C", "C", "C", "C", "C", "C", "C", "C", "C", "C", "C", "C", "C", "C", "C", "C", "C", "C", "C", "C", "C", "C", "C", "C", "C", "C", "C", "C", "C", "C", "C", "C", "C", "C", "C", "C", "C", "C", "C", "C", "C", "C", "C", "C", "C", "C", "C", "C", "C", "C", "C", "C", "C", "C", "C", "C", "C", "C", "C", "C", "C", "C", "C", "C", "C", "C", "C", "C", "C", "C", "C", "C", "C", "C", "C", "C", "C", "C", "C", "C", "C", "C", "C", "C", "C", "C", "C", "C", "C", "C", "C", "C", "C", "C", "C", "C", "C", "C", "C", "C", "C", "C", "C", "C", "C", "C", "C", "C", "C", "C", "C", "C", "C", "C", "C", "C", "C", "C", "C", "C", "C", "C", "C", "C", "C", "C", "C", "C", "C", "C", "C", "C", "C", "C", "C", "C", "C", "C", "C", "C", "C", "C", "C", "C", "C", "C", "C", "C", "C", "C", "C", "C", "C", "C", "C", "C", "C", "C", "C", "C", "C", "C", "C", "C", "C", "C", "C", "C", "C", "C", "C", "C", "C", "C", "C", "C", "C", "C", "C", "C", "C", "C", "C", "C", "C", "C", "H", "H", "H", "H", "H", "H", "H", "H", "H", "H", "H", "H", "Ir", "Ir", "Ir", "Ir", "Ir", "Ir", "Ir", "Ir", "V", "V", "V", "V", "Ir", "Ir", "Ir", "Ir", "Ir", "Ir", "Ir", "Ir", "Ir", "Ir", "Ir", "Ir", "Ir", "Ir", "Ir", "Ir", "V", "V", "V", "V", "Ir", "Ir", "Ir", "Ir", "Ir", "Ir", "Ir", "Ir"], "cartesian_positions_angstrom": [[1.906, 3.828, -15.148], [4.449, 1.157, -15.147], [1.907, 9.17, -15.143], [4.447, 6.498, -15.142], [4.434, 3.824, -15.09], [1.927, 6.493, -15.089], [4.432, 9.164, -15.085], [1.927, 1.152, -15.086], [0.662, 2.488, -13.208], [0.658, 10.503, -13.206], [0.664, 7.829, -13.205], [0.659, 5.159, -13.205], [3.274, 3.822, -13.009], [3.278, 9.162, -13.001], [3.088, 1.156, -13.001], [3.077, 6.491, -12.998], [1.257, 4.776, -10.332], [1.256, 8.334, -10.334], [3.773, 1.204, -10.332], [0.005, 3.241, -10.328], [2.52, 6.804, -10.34], [2.514, 3.245, -10.325], [-0.003, 10.36, -10.33], [3.78, 8.329, -10.337], [1.262, 1.215, -10.322], [0.0, 6.801, -10.335], [3.785, 4.77, -10.332], [2.511, 10.359, -10.325], [1.259, 5.362, -9.408], [-0.002, 2.652, -9.407], [1.253, 8.92, -9.41], [3.776, 1.798, -9.41], [0.0, 6.212, -9.413], [2.519, 2.65, -9.407], [2.52, 6.211, -9.416], [-0.005, 9.77, -9.408], [1.259, 1.805, -9.403], [3.773, 8.92, -9.415], [3.779, 5.362, -9.411], [2.512, 9.768, -9.406], [1.26, 4.448, -8.179], [1.258, 8.007, -8.184], [2.518, 7.124, -8.185], [0.001, 3.564, -8.179], [5.036, 0.002, -8.18], [3.775, 0.885, -8.182], [2.516, 3.562, -8.179], [5.035, 7.122, -8.184], [2.513, 0.001, -8.18], [1.256, 0.889, -8.178], [3.777, 8.009, -8.182], [3.775, 4.446, -8.185], [1.257, 8.898, -6.924], [5.033, 9.788, -6.923], [1.259, 5.341, -6.921], [5.035, 6.231, -6.922], [1.258, 1.779, -6.917], [2.519, 6.231, -6.923], [3.777, 5.338, -6.925], [3.776, 1.776, -6.921], [2.516, 9.789, -6.921], [5.034, 2.669, -6.921], [2.517, 2.667, -6.922], [3.775, 8.9, -6.92], [5.033, -0.002, -5.664], [1.258, 0.887, -5.66], [0.001, 7.121, -5.663], [1.26, 4.449, -5.664], [2.516, 7.121, -5.663], [2.517, -0.002, -5.662], [3.774, 0.889, -5.661], [1.258, 8.012, -5.662], [3.777, 8.01, -5.662], [5.034, 3.562, -5.663], [3.776, 4.452, -5.663], [2.519, 3.559, -5.663], [5.034, 9.79, -4.404], [3.776, 8.901, -4.404], [2.518, 9.79, -4.404], [1.259, 5.339, -4.405], [5.035, 2.671, -4.405], [2.516, 2.669, -4.403], [2.517, 6.23, -4.404], [3.776, 1.781, -4.404], [5.037, 6.23, -4.404], [1.257, 1.781, -4.404], [1.258, 8.902, -4.404], [3.777, 5.341, -4.404], [0.0, 7.121, -3.147], [3.777, 4.451, -3.147], [0.0, 0.0, -3.147], [3.777, 8.011, -3.147], [0.0, 3.561, -3.147], [3.777, 0.89, -3.147], [2.518, 7.121, -3.147], [1.259, 4.451, -3.147], [2.518, 0.0, -3.147], [1.259, 8.011, -3.147], [2.518, 3.561, -3.147], [1.259, 0.89, -3.147], [1.259, 8.902, -1.888], [0.0, 6.231, -1.888], [1.259, 1.78, -1.888], [0.0, 9.792, -1.888], [1.259, 5.341, -1.888], [0.0, 2.67, -1.888], [3.777, 8.902, -1.888], [2.518, 6.231, -1.888], [3.777, 1.78, -1.888], [2.518, 9.792, -1.888], [3.777, 5.341, -1.888], [2.518, 2.67, -1.888], [2.518, 0.0, -0.629], [1.259, 8.011, -0.629], [2.518, 3.561, -0.629], [1.259, 0.89, -0.629], [2.518, 7.121, -0.629], [1.259, 4.451, -0.629], [0.0, 0.0, -0.629], [3.777, 8.011, -0.629], [0.0, 3.561, -0.629], [3.777, 0.89, -0.629], [0.0, 7.121, -0.629], [3.777, 4.451, -0.629], [3.777, 1.78, 0.629], [2.518, 9.792, 0.629], [3.777, 5.341, 0.629], [2.518, 2.67, 0.629], [3.777, 8.902, 0.629], [2.518, 6.231, 0.629], [1.259, 1.78, 0.629], [0.0, 9.792, 0.629], [1.259, 5.341, 0.629], [0.0, 2.67, 0.629], [1.259, 8.902, 0.629], [0.0, 6.231, 0.629], [0.0, 3.561, 1.888], [3.777, 0.89, 1.888], [0.0, 7.121, 1.888], [3.777, 4.451, 1.888], [0.0, 0.0, 1.888], [3.777, 8.011, 1.888], [2.518, 3.561, 1.888], [1.259, 0.89, 1.888], [2.518, 7.121, 1.888], [1.259, 4.451, 1.888], [2.518, 0.0, 1.888], [1.259, 8.011, 1.888], [1.259, 5.341, 3.147], [0.0, 2.67, 3.147], [1.259, 8.902, 3.147], [0.0, 6.231, 3.147], [1.259, 1.78, 3.147], [0.0, 9.792, 3.147], [3.777, 5.341, 3.147], [2.518, 2.67, 3.147], [3.777, 8.902, 3.147], [2.518, 6.231, 3.147], [3.777, 1.78, 3.147], [2.518, 9.792, 3.147], [1.259, 8.012, 4.404], [2.518, 3.562, 4.405], [3.777, 4.451, 4.403], [1.258, 0.89, 4.404], [2.518, 0.0, 4.406], [5.035, 3.562, 4.403], [1.259, 4.45, 4.403], [3.778, 0.891, 4.404], [0.001, 7.124, 4.404], [2.517, 7.122, 4.402], [3.776, 8.011, 4.405], [5.036, -0.0, 4.403], [1.26, 1.781, 5.663], [1.259, 8.902, 5.664], [3.778, 1.78, 5.664], [3.779, 5.34, 5.661], [5.036, 2.672, 5.662], [1.258, 5.341, 5.663], [2.519, 6.231, 5.66], [5.036, 9.791, 5.661], [2.519, 2.67, 5.662], [3.778, 8.901, 5.664], [2.519, 9.79, 5.663], [0.0, 6.233, 5.661], [1.26, 0.888, 6.92], [5.037, 3.561, 6.923], [5.037, 10.68, 6.92], [3.778, 0.888, 6.921], [2.519, 7.118, 6.922], [3.777, 4.452, 6.922], [3.778, 8.011, 6.923], [2.519, -0.002, 6.922], [1.259, 8.011, 6.924], [1.26, 4.452, 6.923], [2.518, 3.561, 6.921], [0.001, 7.118, 6.923], [1.26, 1.782, 8.178], [0.002, 2.669, 8.182], [3.78, 1.782, 8.181], [3.779, 8.905, 8.182], [3.779, 5.344, 8.184], [2.519, 6.227, 8.182], [2.52, 2.667, 8.182], [0.001, 9.79, 8.181], [2.52, 9.788, 8.182], [1.26, 8.906, 8.184], [1.259, 5.344, 8.182], [0.003, 6.228, 8.185], [5.036, 3.579, 9.41], [3.78, 7.993, 9.41], [2.521, 7.143, 9.408], [1.259, 4.432, 9.407], [1.26, 0.872, 9.407], [3.779, 0.873, 9.412], [3.778, 4.43, 9.412], [2.518, 3.582, 9.409], [0.003, 0.02, 9.409], [0.002, 7.141, 9.414], [1.261, 7.992, 9.411], [2.52, 0.023, 9.408], [-0.004, 2.988, 10.33], [3.782, 8.583, 10.331], [2.526, 6.551, 10.328], [1.252, 1.467, 10.324], [1.258, 5.027, 10.326], [3.779, 5.019, 10.333], [3.781, 1.464, 10.334], [2.516, 2.99, 10.332], [2.528, 10.114, 10.33], [0.008, 10.113, 10.332], [-0.001, 6.545, 10.331], [1.26, 8.584, 10.336], [1.81, 8.253, 12.983], [1.821, 2.918, 12.986], [2.002, 0.243, 12.99], [1.998, 5.584, 12.996], [4.424, 6.917, 13.192], [4.423, 1.579, 13.193], [4.428, 9.587, 13.193], [4.428, 4.246, 13.195], [0.656, 2.91, 15.067], [3.156, 0.239, 15.069], [0.656, 8.251, 15.069], [3.159, 5.581, 15.073], [3.176, 8.255, 15.131], [0.633, 0.245, 15.134], [3.177, 2.914, 15.136], [0.632, 5.585, 15.138], [4.421, 1.579, 17.079], [1.905, 9.592, 17.073], [4.421, 6.921, 17.077], [1.905, 4.251, 17.074], [4.423, 9.588, 17.077], [1.904, 6.921, 17.075], [4.424, 4.248, 17.08], [1.904, 1.579, 17.075], [0.643, 0.245, 19.031], [3.161, 8.257, 19.031], [0.643, 5.588, 19.032], [3.161, 2.917, 19.032], [3.164, 0.241, 19.028], [0.646, 8.253, 19.028], [3.164, 5.582, 19.028], [0.646, 2.911, 19.028], [4.421, 1.582, 20.987], [1.902, 9.592, 20.983], [4.421, 6.924, 20.988], [1.902, 4.252, 20.983], [4.421, 9.592, 20.988], [1.905, 6.92, 20.985], [4.421, 4.252, 20.988], [1.904, 1.578, 20.982]]}, "structure_relaxed_in_r2scan": {"lattice_angstrom": [[5.035, 0.0, 0.0], [0.0, 10.682, 0.0], [1.242, -0.918, 38.201]], "species": ["Ir", "Ir", "Ir", "Ir", "V", "V", "V", "V", "Ir", "Ir", "Ir", "Ir", "Ir", "Ir", "Ir", "Ir", "H", "H", "H", "H", "H", "H", "H", "H", "H", "H", "H", "H", "C", "C", "C", "C", "C", "C", "C", "C", "C", "C", "C", "C", "C", "C", "C", "C", "C", "C", "C", "C", "C", "C", "C", "C", "C", "C", "C", "C", "C", "C", "C", "C", "C", "C", "C", "C", "C", "C", "C", "C", "C", "C", "C", "C", "C", "C", "C", "C", "C", "C", "C", "C", "C", "C", "C", "C", "C", "C", "C", "C", "C", "C", "C", "C", "C", "C", "C", "C", "C", "C", "C", "C", "C", "C", "C", "C", "C", "C", "C", "C", "C", "C", "C", "C", "C", "C", "C", "C", "C", "C", "C", "C", "C", "C", "C", "C", "C", "C", "C", "C", "C", "C", "C", "C", "C", "C", "C", "C", "C", "C", "C", "C", "C", "C", "C", "C", "C", "C", "C", "C", "C", "C", "C", "C", "C", "C", "C", "C", "C", "C", "C", "C", "C", "C", "C", "C", "C", "C", "C", "C", "C", "C", "C", "C", "C", "C", "C", "C", "C", "C", "C", "C", "C", "C", "C", "C", "C", "C", "C", "C", "C", "C", "C", "C", "C", "C", "C", "C", "C", "C", "C", "C", "C", "C", "C", "C", "C", "C", "C", "C", "C", "C", "C", "C", "C", "C", "C", "C", "C", "C", "C", "C", "H", "H", "H", "H", "H", "H", "H", "H", "H", "H", "H", "H", "Ir", "Ir", "Ir", "Ir", "Ir", "Ir", "Ir", "Ir", "V", "V", "V", "V", "Ir", "Ir", "Ir", "Ir", "Ir", "Ir", "Ir", "Ir", "Ir", "Ir", "Ir", "Ir", "Ir", "Ir", "Ir", "Ir", "V", "V", "V", "V", "Ir", "Ir", "Ir", "Ir", "Ir", "Ir", "Ir", "Ir"], "cartesian_positions_angstrom": [[1.888, 3.838, -15.19], [4.48, 1.169, -15.192], [1.887, 9.18, -15.191], [4.48, 6.509, -15.189], [4.406, 3.837, -15.174], [1.962, 6.507, -15.178], [4.406, 9.177, -15.177], [1.962, 1.165, -15.175], [0.665, 2.504, -13.256], [0.663, 10.516, -13.254], [0.668, 7.844, -13.252], [0.669, 5.173, -13.254], [3.271, 3.839, -13.066], [3.274, 9.176, -13.072], [3.097, 1.165, -13.069], [3.093, 6.509, -13.069], [1.255, 4.778, -10.345], [1.256, 8.328, -10.34], [3.778, 1.21, -10.344], [-0.002, 3.239, -10.341], [2.518, 6.799, -10.346], [2.515, 3.24, -10.339], [0.002, 10.359, -10.336], [3.778, 8.328, -10.343], [1.258, 1.22, -10.336], [-0.0, 6.804, -10.345], [3.783, 4.771, -10.339], [2.514, 10.355, -10.334], [1.258, 5.364, -9.42], [-0.001, 2.652, -9.417], [1.256, 8.915, -9.416], [3.776, 1.798, -9.417], [-0.0, 6.219, -9.421], [2.518, 2.652, -9.416], [2.52, 6.211, -9.419], [-0.0, 9.771, -9.413], [1.258, 1.801, -9.409], [3.777, 8.916, -9.419], [3.781, 5.36, -9.416], [2.516, 9.766, -9.413], [1.261, 4.452, -8.19], [1.258, 8.003, -8.19], [2.518, 7.124, -8.19], [0.002, 3.567, -8.188], [5.036, 0.004, -8.186], [3.777, 0.886, -8.187], [2.515, 3.562, -8.186], [5.034, 7.122, -8.186], [2.517, 0.003, -8.188], [1.259, 0.887, -8.182], [3.777, 8.007, -8.187], [3.775, 4.446, -8.189], [1.259, 8.896, -6.927], [5.034, 9.789, -6.926], [1.258, 5.34, -6.923], [5.035, 6.232, -6.923], [1.259, 1.782, -6.923], [2.519, 6.23, -6.928], [3.778, 5.338, -6.927], [3.778, 1.779, -6.925], [2.516, 9.793, -6.925], [5.035, 2.674, -6.925], [2.52, 2.672, -6.922], [3.774, 8.898, -6.922], [5.034, 0.0, -5.668], [1.258, 0.892, -5.664], [0.0, 7.117, -5.661], [1.261, 4.45, -5.665], [2.515, 7.115, -5.665], [2.518, 0.0, -5.665], [3.776, 0.894, -5.664], [1.259, 8.009, -5.666], [3.775, 8.006, -5.665], [5.035, 3.563, -5.666], [3.776, 4.454, -5.665], [2.52, 3.56, -5.663], [5.035, 9.792, -4.407], [3.777, 8.899, -4.408], [2.518, 9.791, -4.406], [1.259, 5.339, -4.407], [5.036, 2.673, -4.408], [2.517, 2.67, -4.405], [2.517, 6.229, -4.403], [3.778, 1.782, -4.404], [5.036, 6.228, -4.402], [1.257, 1.781, -4.405], [1.258, 8.9, -4.407], [3.777, 5.34, -4.405], [0.0, 7.121, -3.147], [3.777, 4.451, -3.147], [0.0, 0.0, -3.147], [3.777, 8.011, -3.147], [0.0, 3.561, -3.147], [3.777, 0.89, -3.147], [2.518, 7.121, -3.147], [1.259, 4.451, -3.147], [2.518, 0.0, -3.147], [1.259, 8.011, -3.147], [2.518, 3.561, -3.147], [1.259, 0.89, -3.147], [1.259, 8.902, -1.888], [0.0, 6.231, -1.888], [1.259, 1.78, -1.888], [0.0, 9.792, -1.888], [1.259, 5.341, -1.888], [0.0, 2.67, -1.888], [3.777, 8.902, -1.888], [2.518, 6.231, -1.888], [3.777, 1.78, -1.888], [2.518, 9.792, -1.888], [3.777, 5.341, -1.888], [2.518, 2.67, -1.888], [2.518, 0.0, -0.629], [1.259, 8.011, -0.629], [2.518, 3.561, -0.629], [1.259, 0.89, -0.629], [2.518, 7.121, -0.629], [1.259, 4.451, -0.629], [0.0, 0.0, -0.629], [3.777, 8.011, -0.629], [0.0, 3.561, -0.629], [3.777, 0.89, -0.629], [0.0, 7.121, -0.629], [3.777, 4.451, -0.629], [3.777, 1.78, 0.629], [2.518, 9.792, 0.629], [3.777, 5.341, 0.629], [2.518, 2.67, 0.629], [3.777, 8.902, 0.629], [2.518, 6.231, 0.629], [1.259, 1.78, 0.629], [0.0, 9.792, 0.629], [1.259, 5.341, 0.629], [0.0, 2.67, 0.629], [1.259, 8.902, 0.629], [0.0, 6.231, 0.629], [0.0, 3.561, 1.888], [3.777, 0.89, 1.888], [0.0, 7.121, 1.888], [3.777, 4.451, 1.888], [0.0, 0.0, 1.888], [3.777, 8.011, 1.888], [2.518, 3.561, 1.888], [1.259, 0.89, 1.888], [2.518, 7.121, 1.888], [1.259, 4.451, 1.888], [2.518, 0.0, 1.888], [1.259, 8.011, 1.888], [1.259, 5.341, 3.147], [0.0, 2.67, 3.147], [1.259, 8.902, 3.147], [0.0, 6.231, 3.147], [1.259, 1.78, 3.147], [0.0, 9.792, 3.147], [3.777, 5.341, 3.147], [2.518, 2.67, 3.147], [3.777, 8.902, 3.147], [2.518, 6.231, 3.147], [3.777, 1.78, 3.147], [2.518, 9.792, 3.147], [1.259, 8.011, 4.405], [2.517, 3.559, 4.406], [3.775, 4.448, 4.403], [1.259, 0.89, 4.405], [2.517, -0.002, 4.407], [5.034, 3.558, 4.406], [1.257, 4.448, 4.403], [3.776, 0.889, 4.405], [-0.0, 7.122, 4.405], [2.517, 7.12, 4.406], [3.775, 8.011, 4.404], [5.035, -0.001, 4.407], [1.259, 1.779, 5.664], [1.26, 8.898, 5.666], [3.778, 1.778, 5.663], [3.777, 5.336, 5.663], [5.036, 2.67, 5.665], [1.259, 5.337, 5.663], [2.518, 6.228, 5.662], [5.036, 9.789, 5.665], [2.519, 2.669, 5.664], [3.777, 8.896, 5.666], [2.519, 9.789, 5.666], [-0.0, 6.23, 5.662], [1.258, 0.892, 6.923], [5.035, 3.559, 6.922], [5.035, 10.682, 6.921], [3.776, 0.892, 6.923], [2.518, 7.118, 6.919], [3.776, 4.452, 6.924], [3.777, 8.01, 6.925], [2.518, 0.002, 6.921], [1.259, 8.009, 6.926], [1.257, 4.452, 6.925], [2.516, 3.559, 6.922], [-0.0, 7.118, 6.922], [1.258, 1.786, 8.183], [-0.0, 2.667, 8.184], [3.778, 1.785, 8.184], [3.777, 8.904, 8.185], [3.778, 5.344, 8.187], [2.519, 6.227, 8.181], [2.519, 2.665, 8.184], [0.001, 9.788, 8.183], [2.52, 9.79, 8.182], [1.261, 8.906, 8.187], [1.259, 5.345, 8.186], [0.002, 6.229, 8.186], [5.037, 3.577, 9.413], [3.778, 7.986, 9.409], [2.519, 7.134, 9.412], [1.259, 4.431, 9.412], [1.258, 0.872, 9.409], [3.779, 0.872, 9.411], [3.776, 4.428, 9.414], [2.516, 3.577, 9.414], [0.001, 0.019, 9.411], [0.001, 7.135, 9.42], [1.26, 7.984, 9.411], [2.519, 0.021, 9.411], [-0.0, 2.993, 10.338], [3.777, 8.57, 10.333], [2.524, 6.546, 10.335], [1.254, 1.458, 10.332], [1.256, 5.018, 10.336], [3.776, 5.013, 10.339], [3.786, 1.458, 10.337], [2.522, 2.991, 10.341], [2.52, 10.115, 10.336], [-0.003, 10.117, 10.337], [-0.003, 6.553, 10.347], [1.257, 8.57, 10.34], [1.816, 8.262, 13.035], [1.82, 2.918, 13.034], [1.997, 0.247, 13.036], [1.994, 5.591, 13.03], [4.429, 6.926, 13.219], [4.422, 1.587, 13.218], [4.426, 9.597, 13.217], [4.424, 4.257, 13.221], [0.684, 2.919, 15.14], [3.131, 0.248, 15.139], [0.684, 8.261, 15.143], [3.131, 5.59, 15.137], [3.203, 8.262, 15.154], [0.611, 0.252, 15.155], [3.203, 2.922, 15.156], [0.613, 5.591, 15.154], [4.425, 1.586, 17.132], [1.908, 9.597, 17.102], [4.426, 6.926, 17.131], [1.908, 4.256, 17.103], [4.425, 9.597, 17.131], [1.908, 6.927, 17.102], [4.426, 4.256, 17.132], [1.907, 1.586, 17.102], [0.648, 0.251, 19.082], [3.167, 8.262, 19.082], [0.649, 5.592, 19.082], [3.167, 2.922, 19.082], [3.166, 0.249, 19.083], [0.649, 8.26, 19.08], [3.166, 5.589, 19.082], [0.649, 2.918, 19.08], [4.426, 1.585, 21.062], [1.907, 9.597, 21.031], [4.426, 6.926, 21.062], [1.908, 4.256, 21.032], [4.425, 9.597, 21.062], [1.908, 6.926, 21.032], [4.425, 4.256, 21.062], [1.908, 1.585, 21.031]]}}], "notes_on_the_results": {"notes": ["at hole barriers under 0.59 eV the Fermi level is inside r²SCAN's own valence band, whose holes may hold the barrier up", "the search could add or remove atoms at the chemical potentials given, as if from a reservoir, and the interface energy includes what that gained; had the two crystals been their only source, with pure elements left over, the same cells would give 2.17 J/m², or less if those elements reacted in turn"]}, "run_times": ["structure search with the learned potential PET-MAD, 4 runs (164 to 272 atoms): 865 to 1,660 s each on 16 vCPUs (AMD EPYC, Intel Xeon).", "r²SCAN relaxation in our DFT code, 2 runs (260 to 272 atoms): 384 to 683 s each on 16 vCPUs (AMD EPYC).", "r²SCAN single point in our DFT code, 2 runs (260 to 272 atoms): 1,092 to 1,957 s each on 16 vCPUs (AMD EPYC)."]}